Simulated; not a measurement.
{"material": "monolayer α-In₂Se₃ (octahedral In down) on IrTe₂", "family": "contacts to monolayer semiconductors", "design": {"channel": "octa-down-In2Se3", "contact": "IrTe2", "face": null}, "system": "monolayer α-In₂Se₃ (octahedral In down) on IrTe₂", "channel": "α-In₂Se₃ (octahedral In down)", "contact": "IrTe₂", "contact_structure": "1T", "contact_face": "(0001)", "method": "One unstrained sheet on a slab of the contact, relaxed in r²SCAN+rVV10 by our DFT code, with 0.1 eV of Gaussian smearing, from a structure that the learned potential PET-MAD had chosen and relaxed. The Fermi level and the electrostatic potential are from r²SCAN+rVV10 single points in our DFT code. The work of separation is from r²SCAN+rVV10 single points on the whole and its two parts, in our DFT code. The free sheet's HSE06 band edges, from our DFT code, with corrections for spin–orbit coupling and the k-mesh from r²SCAN+rVV10 in VASP 6.6.1 (our patched build), are placed by the electrostatic potential at the sheet's innermost atoms. The values are the cells' weighted mean. The contact's top face has distorted and its underside hasn't, so the change in the vacuum level is counted from that top face, with the sheet removed and the contact's atoms left in place. That face's work function is from a single point on each bare slab, in r²SCAN+rVV10 in our DFT code, and wasn't checked against experiment.", "check_against_measurements": {"summary": "Against published spectra of 18 monolayers on clean conductors (such as those of Bruix et al.), hole barriers were 0.20 eV off (root mean square, and 0.64 at worst), and the change from one channel to another 0.13 eV off, while three monolayer transistors' electron barriers (Xing et al. and Liu et al.) were 0.16 to 0.63 eV under the calculated ones. The change from one contact to another is much less sure: in those spectra it was 0.23 eV off, no better than predicting no change (0.20), and in devices, mostly of thicker flakes that were calculated as one sheet, it was 0.34 eV off against 0.42, a gain that rests on one laboratory's series, with only 5 of 14 large calculated changes measured at half their size or more. One more measured contact gave no result, as its relaxation didn't settle. A later comparison, with one spectrum each of MoSSe, WSSe, PtTe₂, phosphorene, arsenene and PbI₂ (such as that of Sakano et al.), was worse: their hole barriers were 0.38 eV off (0.73 for phosphorene), and a change of channel 0.41 eV, against 0.73 for predicting none. Beyond those, only the dichalcogenides of Mo and W, PtSe₂, InSe and GaSe were compared. The other properties, the metallic compounds and most of the other contacts weren't.", "properties": {"electron barrier": {"bar": "missed, with an error of 0.23 eV in a change of contact in spectra, against 0.20 for predicting no change, though it met the bar in devices and, over all the spectra, for a change of channel", "least_change_taken_as_resolved": "0.45 eV"}, "hole barrier": {"bar": "missed, with an error of 0.23 eV in a change of contact in spectra, against 0.20 for predicting no change, though it met the bar in devices and, over all the spectra, for a change of channel", "least_change_taken_as_resolved": "0.45 eV"}}, "failed": {"a barrier's change between two contacts, against spectra": "an error in a change of 0.23 eV, against a bar of 0.40 and 0.20 for predicting no change, though it beat that against devices"}}, "limits": "This is an ideal, clean and static contact to an undoped sheet, unlike a metal that is evaporated straight onto one. The free sheet's edges are moved rigidly, which leaves out the contact's screening of the gap and the mixing of their states. Barriers read from transistors can be far lower. Only pure Fe, Co and Ni have spin, and no charge density wave is looked for, though a contact's free top layer can relax into one. The sheet can shift one thin slab's work function by up to about 0.3 eV.", "notes": ["its edges are moved with the potential at its middle, so once carriers enter a band that lies on one side, the barriers can be off by about 0.3 eV"], "definitions": "The electron barrier is the sheet's conduction edge less the Fermi level, and the hole barrier the Fermi level less its valence edge. The spacing is between the two facing planes of atoms. The work of separation parts the two without letting either relax.", "free_sheet": {"structure": "α", "lattice_A": [4.028, 4.028], "ionisation_energy_eV": 6.893, "electron_affinity_eV": 5.355}, "values": {"electron_barrier_eV": null, "hole_barrier_eV": null, "work_function_of_slab_underside_eV": 5.086, "work_function_of_bare_top_face_eV": 4.815, "vacuum_level_change_on_adding_sheet_eV": -0.891, "rigid_work_of_separation_J_per_m2": 0.362, "spacing_between_outer_planes_A": 3.106}, "cells": [{"contact_thickness": "2 layers", "contact_strains": [0.0217, 0.0217], "area_A2": 14.05, "weight": 0.459, "values": {"electron_barrier_eV": null, "hole_barrier_eV": null, "work_function_of_slab_underside_eV": 5.004, "work_function_of_bare_top_face_eV": 4.958, "vacuum_level_change_on_adding_sheet_eV": -1.027, "rigid_work_of_separation_J_per_m2": 0.423, "spacing_between_outer_planes_A": 2.895}, "largest_force_eV_per_A": 0.032, "structure_from_learned_potential": {"cell_A": [[4.028, 0.0, 0.0], [-2.014, 3.488, 0.0], [0.0, 0.0, 31.51]], "symbols": ["Se", "In", "Se", "In", "Se", "Te", "Ir", "Te", "Te", "Ir", "Te"], "positions_A": [[0.015, 2.395, 24.51], [0.014, 4.722, 23.274], [-0.008, 4.686, 20.753], [2.004, 3.515, 19.089], [-0.008, 2.353, 17.753], [0.0, 0.0, 14.885], [2.014, 1.163, 13.602], [0.0, 2.326, 12.259], [0.0, 0.0, 9.626], [2.014, 1.163, 8.334], [0.0, 2.326, 7.0]]}, "structure_after_dft": {"cell_A": [[4.028, 0.0, 0.0], [-2.014, 3.488, 0.0], [0.0, 0.0, 31.51]], "symbols": ["Se", "In", "Se", "In", "Se", "Te", "Ir", "Te", "Te", "Ir", "Te"], "positions_A": [[0.006, 2.377, 24.514], [0.006, 4.703, 23.282], [-0.002, 4.683, 20.76], [2.01, 3.514, 19.1], [-0.004, 2.351, 17.763], [-0.002, 0.008, 14.868], [2.012, 1.17, 13.61], [-0.002, 2.334, 12.252], [0.0, 0.0, 9.635], [2.014, 1.163, 8.29], [0.0, 2.326, 6.999]]}}, {"contact_thickness": "2 layers", "contact_strains": [-0.0184, -0.0184], "area_A2": 168.6, "weight": 0.541, "values": {"electron_barrier_eV": null, "hole_barrier_eV": null, "work_function_of_slab_underside_eV": 5.157, "work_function_of_bare_top_face_eV": 4.695, "vacuum_level_change_on_adding_sheet_eV": -0.775, "rigid_work_of_separation_J_per_m2": 0.311, "spacing_between_outer_planes_A": 3.284}, "largest_force_eV_per_A": 0.021, "structure_from_learned_potential": {"cell_A": [[0.0, 13.953, 0.0], [-12.083, -6.976, 0.0], [0.0, 0.0, 32.421]], "symbols": ["Se", "In", "Se", "In", "Se", "Se", "In", "Se", "In", "Se", "Se", "In", "Se", "In", "Se", "Se", "In", "Se", "In", "Se", "Se", "In", "Se", "In", "Se", "Se", "In", "Se", "In", "Se", "Se", "In", "Se", "In", "Se", "Se", "In", "Se", "In", "Se", "Se", "In", "Se", "In", "Se", "Se", "In", "Se", "In", "Se", "Se", "In", "Se", "In", "Se", "Se", "In", "Se", "In", "Se", "Te", "Te", "Te", "Te", "Te", "Te", "Te", "Te", "Te", "Te", "Te", "Te", "Te", "Ir", "Ir", "Ir", "Ir", "Ir", "Ir", "Ir", "Ir", "Ir", "Ir", "Ir", "Ir", "Ir", "Te", "Te", "Te", "Te", "Te", "Te", "Te", "Te", "Te", "Te", "Te", "Te", "Te", "Te", "Te", "Te", "Te", "Te", "Te", "Te", "Te", "Te", "Te", "Te", "Te", "Te", "Ir", "Ir", "Ir", "Ir", "Ir", "Ir", "Ir", "Ir", "Ir", "Ir", "Ir", "Ir", "Ir", "Te", "Te", "Te", "Te", "Te", "Te", "Te", "Te", "Te", "Te", "Te", "Te", "Te"], "positions_A": [[-14.722, 3.632, 25.406], [-14.731, 5.958, 24.175], [-14.744, 5.974, 21.656], [-12.721, 4.82, 20.017], [-14.714, 3.618, 18.685], [-10.692, 3.642, 25.411], [-10.697, 5.97, 24.183], [-10.708, 6.002, 21.664], [-8.679, 4.858, 20.028], [-10.68, 3.696, 18.692], [-12.718, 7.128, 25.406], [-12.709, 9.454, 24.172], [-12.727, 9.471, 21.653], [-10.716, 8.321, 19.988], [-12.761, 7.147, 18.685], [-14.72, 10.612, 25.416], [-14.723, 12.942, 24.195], [-14.712, 12.95, 21.674], [-12.711, 11.779, 19.986], [-14.765, 10.632, 18.677], [-8.686, 7.137, 25.418], [-8.682, 9.455, 24.166], [-8.69, 9.48, 21.647], [-6.665, 8.329, 19.989], [-8.686, 7.173, 18.669], [-10.694, 10.614, 25.405], [-10.695, 12.936, 24.164], [-10.697, 12.958, 21.646], [-8.691, 11.799, 19.968], [-10.71, 10.63, 18.643], [-12.7, 14.101, 25.415], [-12.704, 16.424, 24.18], [-12.7, 16.442, 21.661], [-10.691, 15.29, 19.989], [-12.698, 14.105, 18.664], [-4.654, 7.131, 25.421], [-4.66, 9.451, 24.175], [-4.654, 9.465, 21.655], [-2.627, 8.281, 20.018], [-4.645, 7.121, 18.682], [-6.67, 10.617, 25.406], [-6.674, 12.938, 24.163], [-6.677, 12.956, 21.644], [-4.668, 11.785, 19.984], [-6.671, 10.633, 18.641], [-8.682, 14.099, 25.406], [-8.682, 16.425, 24.178], [-8.685, 16.457, 21.659], [-6.697, 15.29, 19.988], [-8.692, 14.131, 18.644], [-4.66, 14.094, 25.411], [-4.655, 16.424, 24.192], [-4.675, 16.438, 21.671], [-2.686, 15.282, 20.01], [-4.691, 14.116, 18.659], [-6.67, 17.588, 25.42], [-6.673, 19.918, 24.199], [-6.673, 19.958, 21.679], [-4.663, 18.775, 20.054], [-6.668, 17.644, 18.686], [0.345, -0.013, 15.414], [-0.853, 4.037, 15.65], [-3.242, 1.267, 15.629], [-6.498, -1.375, 15.406], [-9.085, -4.415, 15.41], [-2.264, 7.811, 15.622], [-4.639, 4.822, 15.407], [-7.221, 1.939, 15.658], [-10.432, -0.653, 15.405], [-2.941, 11.565, 15.407], [-5.843, 8.503, 15.647], [-8.411, 5.395, 15.635], [-11.338, 2.932, 15.414], [-1.062, 1.892, 14.156], [-2.411, 5.643, 14.15], [-5.045, 2.478, 14.16], [-8.275, 0.185, 14.017], [-10.887, -2.971, 14.013], [-3.886, 9.391, 14.148], [-6.462, 6.345, 14.156], [-8.973, 3.192, 14.169], [-12.27, 0.81, 14.044], [-4.31, -0.515, 14.042], [-6.852, -3.662, 14.012], [-9.432, 7.204, 14.053], [-0.615, 11.807, 14.118], [-1.972, -0.267, 12.772], [-2.893, 3.324, 12.783], [-6.088, 0.684, 12.541], [-8.67, -2.149, 12.768], [-11.048, -5.137, 12.584], [-4.219, 7.086, 12.775], [-6.816, 4.054, 12.791], [-10.066, 1.411, 12.582], [-0.331, 5.65, 12.537], [-4.896, 11.23, 12.574], [-7.51, 8.144, 12.543], [-10.386, 5.06, 12.781], [-1.564, 9.691, 12.766], [0.0, 0.0, 9.867], [-0.93, 3.756, 9.867], [-3.718, 1.073, 9.867], [-6.506, -1.61, 9.867], [-9.295, -4.293, 9.867], [-1.859, 7.513, 9.867], [-4.648, 4.83, 9.867], [-7.436, 2.147, 9.867], [-10.224, -0.537, 9.867], [-2.788, 11.27, 9.867], [-5.577, 8.586, 9.867], [-8.366, 5.903, 9.867], [-11.154, 3.22, 9.867], [-1.549, 1.61, 8.477], [-2.479, 5.366, 8.477], [-5.267, 2.683, 8.477], [-8.056, 0.0, 8.477], [-10.844, -2.683, 8.477], [-3.408, 9.123, 8.477], [-6.197, 6.44, 8.477], [-8.985, 3.756, 8.477], [-11.774, 1.073, 8.477], [-4.338, -1.073, 8.477], [-7.126, -3.756, 8.477], [-9.915, 7.513, 8.477], [-0.62, 11.806, 8.477], [-2.169, -0.537, 7.0], [-3.098, 3.22, 7.0], [-5.887, 0.537, 7.0], [-8.675, -2.147, 7.0], [-11.464, -4.83, 7.0], [-4.028, 6.976, 7.0], [-6.816, 4.293, 7.0], [-9.605, 1.61, 7.0], [-0.31, 5.903, 7.0], [-4.957, 10.733, 7.0], [-7.746, 8.05, 7.0], [-10.534, 5.366, 7.0], [-1.239, 9.66, 7.0]]}, "structure_after_dft": {"cell_A": [[0.0, 13.953, 0.0], [-12.083, -6.976, 0.0], [0.0, 0.0, 32.421]], "symbols": ["Se", "In", "Se", "In", "Se", "Se", "In", "Se", "In", "Se", "Se", "In", "Se", "In", "Se", "Se", "In", "Se", "In", "Se", "Se", "In", "Se", "In", "Se", "Se", "In", "Se", "In", "Se", "Se", "In", "Se", "In", "Se", "Se", "In", "Se", "In", "Se", "Se", "In", "Se", "In", "Se", "Se", "In", "Se", "In", "Se", "Se", "In", "Se", "In", "Se", "Se", "In", "Se", "In", "Se", "Te", "Te", "Te", "Te", "Te", "Te", "Te", "Te", "Te", "Te", "Te", "Te", "Te", "Ir", "Ir", "Ir", "Ir", "Ir", "Ir", "Ir", "Ir", "Ir", "Ir", "Ir", "Ir", "Ir", "Te", "Te", "Te", "Te", "Te", "Te", "Te", "Te", "Te", "Te", "Te", "Te", "Te", "Te", "Te", "Te", "Te", "Te", "Te", "Te", "Te", "Te", "Te", "Te", "Te", "Te", "Ir", "Ir", "Ir", "Ir", "Ir", "Ir", "Ir", "Ir", "Ir", "Ir", "Ir", "Ir", "Ir", "Te", "Te", "Te", "Te", "Te", "Te", "Te", "Te", "Te", "Te", "Te", "Te", "Te"], "positions_A": [[-14.729, 3.637, 25.5], [-14.737, 5.966, 24.276], [-14.741, 5.97, 21.758], [-12.713, 4.815, 20.12], [-14.703, 3.616, 18.777], [-10.69, 3.656, 25.502], [-10.704, 5.987, 24.278], [-10.699, 5.993, 21.76], [-8.672, 4.846, 20.098], [-10.678, 3.692, 18.78], [-12.726, 7.144, 25.501], [-12.712, 9.465, 24.256], [-12.722, 9.469, 21.736], [-10.714, 8.315, 20.069], [-12.756, 7.138, 18.778], [-14.729, 10.625, 25.489], [-14.723, 12.954, 24.264], [-14.712, 12.941, 21.743], [-12.702, 11.782, 20.049], [-14.753, 10.625, 18.752], [-8.684, 7.153, 25.497], [-8.685, 9.469, 24.241], [-8.688, 9.473, 21.723], [-6.667, 8.319, 20.051], [-8.694, 7.164, 18.742], [-10.696, 10.627, 25.484], [-10.696, 12.947, 24.24], [-10.692, 12.952, 21.722], [-8.685, 11.793, 20.032], [-10.706, 10.624, 18.712], [-12.703, 14.104, 25.495], [-12.702, 16.437, 24.276], [-12.7, 16.434, 21.759], [-10.681, 15.288, 20.069], [-12.688, 14.114, 18.74], [-4.657, 7.138, 25.49], [-4.662, 9.464, 24.256], [-4.656, 9.457, 21.737], [-2.624, 8.278, 20.095], [-4.64, 7.121, 18.753], [-6.676, 10.63, 25.484], [-6.678, 12.95, 24.24], [-6.676, 12.949, 21.721], [-4.66, 11.774, 20.066], [-6.664, 10.626, 18.712], [-8.688, 14.109, 25.484], [-8.686, 16.436, 24.257], [-8.678, 16.448, 21.738], [-6.684, 15.277, 20.05], [-8.685, 14.127, 18.712], [-4.673, 14.11, 25.495], [-4.66, 16.433, 24.264], [-4.675, 16.436, 21.743], [-2.675, 15.276, 20.094], [-4.672, 14.099, 18.739], [-6.673, 17.604, 25.49], [-6.678, 19.932, 24.266], [-6.667, 19.95, 21.745], [-4.656, 18.769, 20.102], [-6.662, 17.632, 18.754], [0.332, -0.018, 15.371], [-0.86, 4.024, 15.584], [-3.258, 1.266, 15.558], [-6.506, -1.378, 15.372], [-9.094, -4.413, 15.372], [-2.26, 7.813, 15.558], [-4.648, 4.828, 15.347], [-7.24, 1.948, 15.584], [-10.429, -0.654, 15.372], [-2.941, 11.564, 15.37], [-5.846, 8.511, 15.584], [-8.427, 5.404, 15.558], [-11.335, 2.939, 15.37], [-1.093, 1.876, 14.082], [-2.421, 5.641, 14.098], [-5.059, 2.492, 14.099], [-8.273, 0.174, 13.952], [-10.89, -2.96, 13.953], [-3.87, 9.383, 14.081], [-6.466, 6.351, 14.098], [-8.983, 3.225, 14.081], [-12.251, 0.82, 13.988], [-4.318, -0.538, 13.987], [-6.866, -3.66, 13.952], [-9.46, 7.225, 13.988], [-0.62, 11.805, 14.045], [-1.988, -0.276, 12.718], [-2.905, 3.325, 12.726], [-6.096, 0.669, 12.497], [-8.676, -2.149, 12.705], [-11.059, -5.131, 12.521], [-4.218, 7.09, 12.726], [-6.822, 4.069, 12.726], [-10.068, 1.407, 12.521], [-0.323, 5.654, 12.497], [-4.902, 11.232, 12.52], [-7.526, 8.161, 12.497], [-10.399, 5.076, 12.719], [-1.558, 9.685, 12.718], [0.0, 0.0, 9.789], [-0.93, 3.756, 9.789], [-3.718, 1.073, 9.789], [-6.506, -1.61, 9.789], [-9.295, -4.293, 9.789], [-1.859, 7.513, 9.789], [-4.648, 4.83, 9.789], [-7.436, 2.147, 9.789], [-10.224, -0.537, 9.789], [-2.788, 11.27, 9.789], [-5.577, 8.586, 9.789], [-8.366, 5.903, 9.789], [-11.154, 3.22, 9.789], [-1.549, 1.61, 8.417], [-2.479, 5.366, 8.417], [-5.267, 2.683, 8.417], [-8.056, 0.0, 8.417], [-10.844, -2.683, 8.417], [-3.408, 9.123, 8.417], [-6.197, 6.44, 8.417], [-8.985, 3.756, 8.417], [-11.774, 1.073, 8.417], [-4.338, -1.073, 8.417], [-7.126, -3.756, 8.417], [-9.915, 7.513, 8.417], [-0.62, 11.806, 8.417], [-2.169, -0.537, 6.942], [-3.098, 3.22, 6.942], [-5.887, 0.537, 6.942], [-8.675, -2.147, 6.942], [-11.464, -4.83, 6.942], [-4.028, 6.976, 6.942], [-6.816, 4.293, 6.942], [-9.605, 1.61, 6.942], [-0.31, 5.903, 6.942], [-4.957, 10.733, 6.942], [-7.746, 8.05, 6.942], [-10.534, 5.366, 6.942], [-1.239, 9.66, 6.942]]}}], "notes_on_the_results": {"why_null": "Values of electron_barrier_eV and hole_barrier_eV that aren't known to be sound are left out.", "notes": ["in the first cell, the learned potential slid the contact's top layer out of its crystal's stacking, so a second start was made with that slide forbidden; once DFT had relaxed both freely, the second was 7.7 meV/Å² lower in energy, so the second is given", "in the second cell, the contact's top layer has distorted, by up to 0.54 Å, as in a charge density wave that fits this cell or by the sheet's pull, while the slab's bottom was held flat, so the barriers include any change that this makes in the contact", "the sheet is polar, so its ionisation energy and affinity are those of the side that faces the contact; on the free sheet's far side the vacuum level differs from that side's by −1.36 eV, in r²SCAN+rVV10"]}, "run_times": ["starting structure from the learned potential PET-MAD, 3 runs (11 to 138 atoms): 26 to 161 s each on 16 vCPUs (AMD EPYC, Intel Xeon).", "r²SCAN+rVV10 relaxation in our DFT code, 2 runs (11 atoms): 31 to 101 s each on 16 vCPUs (AMD EPYC, Intel Xeon).", "r²SCAN+rVV10 relaxation in our DFT code (138 atoms): 1,988 s on 60 vCPUs (AMD EPYC).", "r²SCAN+rVV10 single point in our DFT code (138 atoms): 371 s on 60 vCPUs (AMD EPYC).", "r²SCAN+rVV10 single points on the whole and its two parts in our DFT code (138 atoms): 524 s on 60 vCPUs (Intel Xeon).", "r²SCAN+rVV10 single point in our DFT code (11 atoms): 52 s on 16 vCPUs (Intel Xeon).", "r²SCAN+rVV10 single points on the whole and its two parts in our DFT code (11 atoms): 51 s on 16 vCPUs (Intel Xeon).", "single point in r²SCAN+rVV10, in our DFT code (6 atoms): 16 s on 8 vCPUs (AMD EPYC).", "single point in r²SCAN+rVV10, in our DFT code (78 atoms): 270 s on 16 vCPUs (AMD EPYC)."]}